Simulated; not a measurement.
{"formula": "La2Zn5Sn", "space_group": "Cmcm", "property": "orbital make-up of the electronic states", "method": {"name": "r²SCAN, with Löwdin's projections of the states", "program": "our DFT code", "known_error": "In our tests on 61 crystals, our DFT code and VASP agreed within 0.05 eV on a centre and 1 point on a share nine times in ten, but another choice of orbitals often changes a share by 10 to 60% of itself, and typically moves a centre by 0.1 eV, or by 0.3 for an early metal's d and 0.7 for a metal's p."}, "notes": ["Our DFT code projects the states on free atoms' orbitals, made orthogonal by Löwdin's method, and our own script averages over energy, so counts and shares are approximate.", "A shell's centre is the mean energy of the middle 80% of its filled states, over all its element's atoms, and its marks are the means around their 10% and 90% points. Its count includes its share of the bonds, so a formally empty shell has one too.", "In our tests against measurement (in arXiv:1505.05245 and arXiv:2007.11150), r²SCAN put the d states of Zn and Cd 1.6 to 3.2 eV too high.", "Energies are from the Fermi level, and states are counted down to −12 eV, or −17 for La 5d, Zn 3d, Sn 5s and Sn 5p. A shell may have gaps between its marks, so its centre is a mean and needn't be a level. Weight in a distant band can pull a mark far out, and the centre too.", "Densities of states are of both spins, and are converged to about 5%, except beside narrow peaks and in dips. Those at the Fermi level are averaged over about 0.1 eV, so beside a steep edge they take in its tail.", "The rest of the states lies in shells that aren't named, such as most elements' outer s, or in no orbital, as between the atoms. Most metals' empty p shells aren't projected on, so their neighbours' counts and shares take in part of that weight.", "The d shell of La is wide enough to take in part of the neighbours' states, so its weight in the filled states and at the Fermi level can be too high.", "The f shell of La is empty in the free atom, so its count is mixed in from other states, and its weight in the filled states and at the Fermi level depends much on the projection.", "These states are calculated without spin–orbit coupling, which would split Sn 5p."], "values": {"filled_shells": {"La 5d": {"electrons_per_atom": 2.7, "centre_eV": -2.04, "lower_mark_eV": -6.3, "upper_mark_eV": -0.3}, "La 4f": {"electrons_per_atom": 0.2, "centre_eV": -1.3, "lower_mark_eV": -4.8, "upper_mark_eV": -0.2}, "Zn 3d": {"electrons_per_atom": 10.0, "centre_eV": -7.32, "lower_mark_eV": -7.8, "upper_mark_eV": -6.9}, "Sn 5s": {"electrons_per_atom": 1.4, "centre_eV": -7.42, "lower_mark_eV": -8.5, "upper_mark_eV": -4.0}, "Sn 5p": {"electrons_per_atom": 3.4, "centre_eV": -2.05, "lower_mark_eV": -4.8, "upper_mark_eV": -0.7}}, "states_at_the_fermi_level_per_eV_per_atom": 0.47, "mean_states_per_eV_per_atom_in_ranges_from_the_fermi_level": {"−1.5 to 0 eV": 0.57, "−0.3 to 0 eV": 0.44, "0 to 0.3 eV": 0.39, "0 to 1.5 eV": 0.37}, "shares_at_the_fermi_level_percent": {"La 5d": 49, "Sn 5p": 6, "La 4f": 5, "Zn 3d": 1, "the rest": 39}, "states_at_the_fermi_level_per_eV_per_atom_of_its_element": {"La 5d": 0.91, "La 4f": 0.094, "Zn 3d": 0.008, "Sn 5s": 0.009, "Sn 5p": 0.24}}, "structure": {"cell": {"a": 4.541, "b": 16.719, "c": 9.099}, "sites": [["La", "4a", 0, 0, 0], ["La", "4c", 0, 0.2079, 0.25], ["Zn", "4c", 0, 0.3971, 0.25], ["Zn", "8f", 0, 0.1847, 0.6096], ["Zn", "8f", 0, 0.3432, 0.5129], ["Sn", "4c", 0, 0.5573, 0.25]], "relaxed_in": "r²SCAN", "starting_structure": "a measured one from the Crystallography Open Database"}, "ground_state": {"method": "r²SCAN", "program": "our DFT code", "energy_above_hull_meV_per_atom": 1, "magnetic_order": "none"}, "notes_on_the_results": {"notes": ["Within 1.5 eV of the Fermi level the density of states, per eV and atom and averaged over about 0.1 eV, is highest (0.73) at −0.65 eV. It stays above half of that from −1.98 to +0.18 eV. Within 1.5 eV of the Fermi level it is lowest (0.22) at +0.65 eV."]}, "run_times": {"this_property": ["Our DFT code, r²SCAN single point with density of states (16 atoms, 256 k-points, 1,800-point k-mesh for the density of states): 75 s on 16 vCPUs (AMD EPYC)."]}}